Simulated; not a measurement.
{"subject": "Diffusion of one Ga adatom on Mo(100)", "series": ["Adatoms on Mo(100), in which the adatom changes", "Ga adatoms on metals' bcc (100) faces, in which the substrate's metal changes"], "substrate": "The cell has Mo₉₆ and one adatom, in 12.52 × 12.52 Å at 90°, and is 23.3 Å high. It was cut from the bcc crystal (a = 3.130 Å in PBEsol), and its lowest 32 atoms are held. The clean slab was relaxed in each semilocal method, also from one random shake, which found nothing lower by over 0.02 eV. No other reconstruction was tried, whatever the real face does.", "method": {"PBEsol": "Plane-wave PAW in the DFT code, with a cutoff of 420 eV (the middle of a smooth one), 3 × 3 k-points centred on Γ, Gaussian smearing of 0.15 eV extrapolated to zero, and a dipole correction. Sites and saddles were run without spin, unless a test of each found a lower magnetic state. Each site and saddle is converged to 0.03 eV/Å on DFT's own forces, and each saddle's DFT curvature along its path is negative or nearly zero, unless a doubt says otherwise. Forces had an SCF tolerance of 1e-6 eV an atom, which is looser than the default. Each energy had the default, and the program's search for lower electronic states. In a magnetic slab that search keeps the order of the slab's moments.", "r²SCAN+rVV10": "Converged in the same way at its own lattice constant (+0.4%), with a cutoff of 450 eV. Its points began at PBEsol's, and it had no search of its own for other sites or paths.", "RPBE": "Converged in the same way at its own lattice constant (+1.4%), with a cutoff of 420 eV. PBEsol's points didn't give its barriers, so it had a search of its own, from those paths.", "search": "The learned potential PET-MAD-S v1.6.0, corrected to this case's 56 PBEsol points, proposed the structures. From 9 unlike places it found 1 site and traced 3 paths between sites, and 4 exchanges with one surface atom, of which DFT followed the lowest if it came within about 0.6 eV of the hops. Every energy here is DFT's, but which sites a saddle joins, and the stability of each point in other directions, rest on that corrected potential.", "left_out": "The energies have no zero-point or thermal part, and no spin–orbit coupling. The cell is neutral, and the surface has no defects but those named."}, "known_errors": ["Against 87 measured barriers on flat faces, mostly of metals, r²SCAN+rVV10's median error is 26% (0.08 eV), more often too high than too low, which misses our mark of 20%. Between cases that share an adatom or a substrate and differ by over 0.1 eV, it has the right order in 169 of 186 pairs, with a mean error of 47% of the mean difference. The measurements have errors too, and those of different laboratories sometimes differ severalfold. On the 67 that all three have, the median errors are 25% in r²SCAN+rVV10, 26% in PBEsol and 19% in RPBE.", "Against 26 measured adsorption energies of metal atoms, nearly all on metals, r²SCAN+rVV10's median error is 26% (0.53 eV; always guessing the measured median gives 15%), and it binds too strongly in 21. That misses our mark of 10%.", "A harder search from other starts, begun on another potential, was made for 24 random cases of this sort. It changed none of 31 barriers by over 0.03 eV, and 2 more had a value in only one of the searches. Rearranged structures are only met by chance, and it met one over 0.1 eV below the usual search's lowest in 1 of those cases. In one its lowest site was 1.6 eV (20%) higher.", "In 15 random cases on flat metals, two more layers with a finer k-mesh and more vacuum changed barriers by a mean of 0.01 eV (2% of their mean size) and at most 0.03 eV, and adsorption energies by a mean of 0.04 eV (1% or less of their mean size) and at most 0.14 eV. In 1 case the larger cell gave no barrier. In one more the two cells' lowest sites were unlike structures, 2.8 eV apart.", "In 11 random cases on flat metals, a wider cell changed barriers by a mean of 0.01 eV (3% of their mean size) and at most 0.07 eV, and adsorption energies by a mean of 0.04 eV (1% of their mean size) and at most 0.11 eV. In one more the two cells' lowest sites were unlike structures, 1.1 eV apart."], "meanings": "An adsorption energy is from the clean slab and the free atom, and is negative where the atom binds. A barrier for hopping is the highest saddle on the lowest route that was found from the adatom's lowest site to a copy of it, less that site's energy. A structure counts as rearranged, and not as a site, if an atom of the slab has left its place, or if the adatom lies over 2 Å below where it would touch the slab from above (by covalent radii). In an exchange the adatom takes a surface atom's place, and that atom becomes the adatom. Its barrier also counts from the lowest site.", "doubts": ["Some of these results are doubtful; see the notes after them."], "energies_eV": {"barrier for hopping, in the easiest direction": {"PBEsol": 1.331, "r²SCAN+rVV10": 1.273, "RPBE": 1.076}, "barrier for exchange with a surface atom": {"PBEsol": 1.564, "r²SCAN+rVV10": 1.67, "RPBE": 1.454}, "adsorption energy": {"PBEsol": -4.743, "r²SCAN+rVV10": -4.661, "RPBE": -3.736}}, "agreement_between_methods": ["The barrier for hopping spans 0.255 eV among these 3 methods, or 21% of their mean size.", "The adsorption energy spans 1.007 eV among these 3 methods, or 23% of their mean size.", "Of the easiest hop and exchange, the easiest hop is lower in PBEsol, r²SCAN+rVV10 and RPBE.", "They agree on the sign of each energy that more than one of them gives."], "rates_per_second": {"about": "At 25, 100, 250 and 400 °C, for crossing one copy of that saddle from the site that its barrier counts from, by transition-state theory with no tunnelling or recrossing. Every method takes PBEsol's prefactors, which treat the adatom alone, on a held slab, as a quantum harmonic oscillator. The prefactors haven't been checked against measurements, and an error of 0.1 eV in a barrier changes a rate 49-fold at 25 °C and 5.6-fold at 400 °C.", "hopping, in the easiest direction": {"prefactor": "5.4e12, 5.4e12, 5.3e12, 5.3e12 (from vibrations of 4.5, 4.5 and 5.1 THz at the site, and 4.4 and 4.5 THz across the saddle)", "PBEsol": "1.7e-10, 5.7e-6, 8.0e-1, 5.7e2", "r²SCAN+rVV10": "1.6e-9, 3.4e-5, 2.9e0, 1.6e3", "RPBE": "3.5e-6, 1.6e-2, 2.3e2, 4.7e4", "fastest_over_slowest": "2.0e4, 2.8e3, 2.9e2, 81"}, "exchange with a surface atom": {"prefactor": "5.4e12, 5.4e12, 5.3e12, 5.3e12 (assumed to be that for hopping in the easiest direction, so these rates may be tenfold off or more)", "PBEsol": "2.0e-14, 4.0e-9, 4.6e-3, 1.0e1", "r²SCAN+rVV10": "3.2e-16, 1.5e-10, 4.3e-4, 1.7e0", "RPBE": "1.4e-12, 1.2e-7, 5.2e-2, 6.9e1", "fastest_over_slowest": "4.5e3, 8.3e2, 1.2e2, 41"}}, "routes_in_PBEsol": {"barrier for hopping, in the easiest direction": "Routes of this height span the whole plane. On the corrected potential one of them has 2 moves, of 3.1 and 3.1 Å, and advances by (3.1, -3.1) Å.", "barrier for exchange with a surface atom": "On the corrected potential the Mo atom that is pushed out ends 4.6 Å from where the adatom was."}, "sites_and_saddles_in_PBEsol": {"lowest site": {"place": "a fourfold hollow", "nearest_neighbours_A": "1 Mo at 2.62, 3 Mo at 2.64, 1 Mo at 2.76", "height_over_the_clean_slab's_outermost_atom_A": 1.34, "most_displaced_atom_of_the_slab": "Mo, by 0.24 Å", "adatom's_Bader_charge_e": -0.32, "adatom's_Hirshfeld_moment_muB": 0.0, "change_in_the_work_function_eV": 0.05, "atoms_around_the_adatom_A": "Ga 0.00 0.00 0.00; Mo -1.60 -1.60 -1.33; Mo -1.58 1.66 -1.31; Mo 1.66 -1.58 -1.31; Mo 1.62 1.62 -1.33; Mo 0.03 0.03 -2.76; Mo -3.10 0.03 -2.75; Mo 0.03 -3.10 -2.75; Mo 0.03 3.15 -2.74; Mo 3.15 0.03 -2.74"}, "saddle of the hop": {"energy_over_the_lowest_site_eV": 1.331, "place": "a bridge", "nearest_neighbours_A": "2 Mo at 2.54", "height_over_the_clean_slab's_outermost_atom_A": 1.8, "most_displaced_atom_of_the_slab": "Mo, by 0.11 Å", "adatom's_Bader_charge_e": -0.07, "adatom's_Hirshfeld_moment_muB": 0.0, "change_in_the_work_function_eV": 0.05, "adatom's_rough_share_of_the_motion_along_the_path": 0.97, "atoms_around_the_adatom_A": "Ga 0.00 0.00 0.00; Mo -0.17 -1.80 -1.78; Mo 0.17 1.81 -1.78; Mo 1.55 -0.01 -3.22; Mo -1.56 0.01 -3.22; Mo -2.93 -1.45 -1.78; Mo 2.92 1.46 -1.78; Mo 3.23 -1.45 -1.81; Mo -3.23 1.45 -1.81"}, "saddle of the exchange": {"energy_over_the_lowest_site_eV": 1.564, "nearest_neighbours_A": "1 Mo at 2.60, 1 Mo at 2.61, 2 Mo at 2.74", "height_over_the_clean_slab's_outermost_atom_A": 0.76, "most_displaced_atom_of_the_slab": "Mo, by 1.55 Å, with its neighbours 1 Mo at 2.36, 2 Mo at 2.57 Å", "adatom's_Bader_charge_e": -0.21, "adatom's_Hirshfeld_moment_muB": 0.0, "change_in_the_work_function_eV": 0.05, "adatom's_rough_share_of_the_motion_along_the_path": 0.47, "atoms_around_the_adatom_A": "Ga 0.00 0.00 0.00; Mo -0.90 -0.90 -2.27; Mo 1.85 1.84 -0.06; Mo 0.79 -2.51 -0.77; Mo -2.51 0.79 -0.76; Mo -0.78 2.24 -2.10; Mo 2.25 -0.78 -2.10; Mo -2.31 -2.31 -0.79; Mo 0.72 0.71 -3.77; Mo 2.35 2.34 -2.31; Mo 0.63 4.01 -0.69; Mo 4.02 0.62 -0.69"}, "end of the exchange": {"nearest_neighbours_A": "1 Mo at 2.73, 1 Mo at 2.75, 3 Mo at 2.77, 2 Mo at 3.02, 2 Mo at 3.03, 1 Mo at 3.21", "height_over_the_clean_slab's_outermost_atom_A": 0.22, "most_displaced_atom_of_the_slab": "Mo, by 2.67 Å, with its neighbours 1 Mo at 2.37, 2 Mo at 2.48 Å", "place": "in the place of the atom that it pushed out", "adatom's_Bader_charge_e": -0.11, "adatom's_Hirshfeld_moment_muB": 0.0, "change_in_the_work_function_eV": -0.22, "atoms_around_the_adatom_A": "Ga 0.00 0.00 0.00; Mo 1.74 1.74 1.19; Mo -1.57 -1.57 -1.62; Mo 1.55 1.55 -1.69; Mo 1.56 -1.60 -1.64; Mo -1.60 1.56 -1.64; Mo 0.11 3.01 -0.17; Mo 3.01 0.11 -0.17; Mo -0.02 -3.02 -0.26; Mo -3.02 -0.02 -0.26; Mo -0.01 -0.01 -3.21"}}, "in_the_other_searches": {"RPBE": {"lowest site": {"place": "a fourfold hollow", "nearest_neighbours_A": "1 Mo at 2.68, 1 Mo at 2.69, 2 Mo at 2.70, 1 Mo at 2.83", "size_of_the_adatom's_moment_muB": 0.0}, "saddle of the easiest hop": {"place": "a bridge", "nearest_neighbours_A": "2 Mo at 2.62", "size_of_the_adatom's_moment_muB": 0.0}}}, "clean_surface": {"work_function_eV": {"PBEsol": 4.1, "r²SCAN+rVV10": 4.1, "RPBE": 3.81}, "top_layer's_d_band_centre_from_the_Fermi_level_eV": {"PBEsol": {"Mo": -0.02}}, "largest_Hirshfeld_moment_of_an_atom_muB": {"PBEsol": 0.0, "r²SCAN+rVV10": 0.69, "RPBE": 0.0}}, "free_atom": {"moment_muB": {"PBEsol": 1.0, "r²SCAN+rVV10": 1.0, "RPBE": 1.0}}, "notes_on_the_results": {"doubts": ["At the end of the exchange an atom far from the adatom has moved by 0.4 Å, so its energy probably depends on the cell's size.", "The clean slab is magnetic in r²SCAN+rVV10 (up to 0.69 μB on an atom), but not in PBEsol and RPBE. That magnetism may be an error of the functional, which its values then carry."]}, "run_times": ["r²SCAN+rVV10 relaxation of a bulk metal in the DFT code (1 atoms): 9 s on 8 vCPUs (AMD EPYC).", "r²SCAN+rVV10 relaxation of a clean slab (96 atoms): 3,451 s on 16 vCPUs (AMD EPYC).", "PBEsol relaxation of a bulk metal in the DFT code (1 atoms): 7 s on 8 vCPUs (AMD EPYC).", "PBEsol relaxation of a clean slab, 2 runs (96 atoms): 278 to 531 s each on 16 vCPUs (AMD EPYC).", "search for sites and paths on the learned potential PET-MAD-S v1.6.0 (97 atoms): 307 s on 8 vCPUs (AMD EPYC).", "PBEsol single points that steer the search in the DFT code, 5 runs (97 atoms): 11 to 29 s each on one H100.", "search for sites and paths on the learned potential PET-MAD-S v1.6.0, corrected to the DFT points so far, 5 runs (97 atoms): 277 to 2,152 s each on 8 vCPUs (AMD EPYC, Intel Xeon).", "PBEsol points that settle a minimum, and its search for lower states, in the DFT code, 3 runs (97 atoms): 51 to 86 s each on one H100.", "PBEsol points that settle a saddle, and its search for lower states, in the DFT code, 4 runs (97 atoms): 68 to 136 s each on one H100.", "PBEsol single point of a clean slab, with the search for lower states, in the DFT code (96 atoms): 424 s on 16 vCPUs (AMD EPYC).", "PBEsol states of a free atom in the DFT code (1 atoms): 41 s on 8 vCPUs (AMD EPYC).", "PBEsol single points for the adatom's vibrations in the DFT code, 3 runs (97 atoms): 21 to 22 s each on one H100.", "r²SCAN+rVV10 single point of a clean slab, with the search for lower states, in the DFT code (96 atoms): 1,305 s on 16 vCPUs (AMD EPYC).", "r²SCAN+rVV10 states of a free atom in the DFT code (1 atoms): 423 s on 8 vCPUs (Intel Xeon).", "r²SCAN+rVV10 points that settle a minimum, and its search for lower states, in the DFT code (97 atoms): 84 s on one H100.", "r²SCAN+rVV10 points that settle a saddle, and its search for lower states, in the DFT code, 3 runs (97 atoms): 81 to 198 s each on one H100.", "RPBE relaxation of a bulk metal in the DFT code (1 atoms): 7 s on 8 vCPUs (AMD EPYC).", "RPBE relaxation of a clean slab, 2 runs (96 atoms): 254 to 824 s each on 16 vCPUs (AMD EPYC).", "RPBE single point of a clean slab, with the search for lower states, in the DFT code (96 atoms): 613 s on 16 vCPUs (AMD EPYC).", "RPBE states of a free atom in the DFT code (1 atoms): 42 s on 8 vCPUs (AMD EPYC).", "RPBE points that settle a minimum, and its search for lower states, in the DFT code, 4 runs (97 atoms): 52 to 91 s each on one H100.", "RPBE points that settle a saddle, and its search for lower states, in the DFT code, 8 runs (97 atoms): 53 to 141 s each on one H100.", "RPBE single points that steer the search in the DFT code, 5 runs (97 atoms): 12 to 24 s each on one H100.", "search for sites and paths on the learned potential PET-MAD-S v1.6.0, corrected to the DFT points so far, 6 runs (97 atoms): 640 to 1,872 s each on 16 vCPUs (AMD EPYC, Intel Xeon)."]}